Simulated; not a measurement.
{"formula": "Zr2Pd3Pt4", "space_group": "C2/m", "property": "electric field gradients and quadrupole couplings", "method": {"name": "r²SCAN", "program": "our DFT code", "known_error": "These runs use's own PAW data, which differ from the ground state's."}, "notes": ["The gradients are for atoms at rest. Vzz is the tensor's principal value of largest size. A coupling is the size of eQVzz/h, for the isotope's tabulated quadrupole moment Q (Stone, IAEA, INDC(NDS)-0833, 2021). A site's number counts its element's sites in the structure's order.", "Spin–orbit coupling is left out, which can move the gradients at and beside Pt. In our tests it moved some heavy elements' by next to nothing, and Bi's in Bi₂Se₃ by over half."], "caution": "Some of these results are doubtful; see the notes after them.", "structure": {"cell": {"a": 9.049, "b": 4.028, "c": 8.439, "beta": 108.86}, "sites": [["Zr", "4i", 0.3311, 0, 0.7761], ["Pd", "2a", 0, 0, 0], ["Pd", "4i", 0.3373, 0, 0.4495], ["Pt", "4i", 0.0009, 0, 0.6652], ["Pt", "4i", 0.3343, 0, 0.1085]], "relaxed_in": "r²SCAN", "starting_structure": "a calculated one from the Alexandria database"}, "values": {"sites": {"Zr": {"Vzz_1e21_V_per_m2": -3.74, "asymmetry": 0.14, "isotope": "91Zr", "quadrupole_coupling_size_MHz": 15.9, "highest_NQR_line_MHz": 4.76}, "Pd1": {"Vzz_1e21_V_per_m2": -11.2, "asymmetry": 0.09, "isotope": "105Pd", "quadrupole_coupling_size_MHz": 178, "highest_NQR_line_MHz": 53.4}, "Pd2": {"Vzz_1e21_V_per_m2": 7.3, "asymmetry": 0.37, "isotope": "105Pd", "quadrupole_coupling_size_MHz": 117, "highest_NQR_line_MHz": 34.1}, "Pt1": {"Vzz_1e21_V_per_m2": -6.84, "asymmetry": 0.65, "Vzz_axis": "at 30° to its shortest bond (to Pt)"}, "Pt2": {"Vzz_1e21_V_per_m2": 14.8, "asymmetry": 0.2, "Vzz_axis": "at 30° to its shortest bond (to Zr)"}}}, "ground_state": {"method": "r²SCAN", "program": "our DFT code", "energy_above_hull_meV_per_atom": 72, "magnetic_order": "none"}, "notes_on_the_results": {"notes": ["By Löwdin's projections in our DFT code, Pt1's d orbitals hold 9.00 electrons, and dxy + dx²−y² − (dxz + dyz)/2 − dz² is +0.03, with z along the axis of Vzz; Pt2's d orbitals hold 9.00 electrons, and dxy + dx²−y² − (dxz + dyz)/2 − dz² is 0.00, with z along the axis of Vzz. These counts move charge from anions to cations, so they compare only between sites with like neighbours, and to about 0.03 electron. A positive imbalance makes Vzz more positive, but uneven p orbitals, which aren't counted, often outweigh it.", "The gradient at Pd1, Pd2, Pt1 and Pt2 is what is left of large parts that cancel. In our repeats of gradients over 0.3 × 10²¹ V/m² that passed our other checks, our DFT code's and VASP's sizes differed by over a quarter at 3 of 36 sites of Pd.", "At Zr, Pd1 and Pd2, a coarser mesh of k-points may change the gradient by up to a quarter, or by 0.04 × 10²¹ V/m² where it is small.", "We haven't compared a gradient at Pt1 and Pt2 with measurement, so the known error doesn't cover it."]}, "run_times": {"this_property": ["Our DFT code, r²SCAN single point with electric field gradients (9 atoms, 2,800 k-points): 38 s on 16 vCPUs (Intel Xeon).", "Our DFT code, r²SCAN single point with electric field gradients on a coarser k-mesh as a check (9 atoms, 1,512 k-points): 37 s on 16 vCPUs (Intel Xeon).", "Our DFT code, r²SCAN single point (9 atoms, 675 k-points): 25 s on 16 vCPUs (Intel Xeon).", "Together these used 27 vCPU-minutes."]}}